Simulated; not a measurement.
{"material": "amorphous SiO₂/largely crystalline HfO₂ with an oxide layer of 75% Y and 25% Eu", "family": "dipole layers between amorphous silica and largely crystalline hafnia", "design": {"dopant": "Y", "codopant": "Eu", "share": 25}, "added_cations_1e14_per_cm2": {"Eu": 1.81, "Y": 5.44}, "method": "Learned potentials made this structure. NEP89 quenched the two films, and PET-MAD relaxed them, and then, with every mass set to 25 u, melted the middle of the stack at 5000 K, held it at 3200 K for 4.5 ps, cooled it to 1400 K in 9 ps and then to 100 K, and relaxed it. r²SCAN in VASP at 420 eV (PAW, Γ point, dipole correction) then relaxed it for up to 12 steps, towards 0.12 eV/Å. Atoms tagged 0 stayed where the potentials put them, and those tagged 2 moved as one body. A threshold shift is the vacuum step of a blank, which is the same stack with a layer of HfO₂, less this stack's. The learned potential is poor for open 4f shells, so it melted Y in place of Eu, and only the DFT relaxation tells the two apart. There Eu is trivalent, with its 4f electrons held in the core, so their levels are left out of the gap. Our DFT code has no PAW file of Eu, Gd or Yb with 4f in the core, so VASP calculated these cells. The undoped ones are our DFT code's.", "check_against_measurements": "This method missed its check: for six elements, differences between mean shifts were 0.32 V off, where 0.25 was allowed and predicting no change gives 0.44. That supports a large change's direction, and not its size. The other quantities are unchecked. No measured shift was compared for Eu. Measured with Y alone, in other stacks: −0.14 V for 0.1 nm of its oxide, and −0.22 V for 0.7 nm (Zheng et al., IEEE Transactions on Electron Devices, 2022).", "limits": "There is no silicon channel, gate metal or fixed charge, and the layer was put at the interface by hand. The potentials have no explicit long-range electrostatics. PET-MAD's energies favour large dipoles more than r²SCAN's do, so it probably exaggerates differences between layers. The slab's free faces can set its gap. The melt's height is fixed by an assumed volume for each oxide, which the added thickness mostly repeats.", "note": "This is one small glass. Its step scatters from glass to glass by 0.6 to 1.2 V, depending on the layer, so only the mean of many is a prediction. A state's shares are of its weight inside VASP's PAW spheres, and another division would give other shares.", "zero_of_the_shifts": "The blank only adds HfO₂ to HfO₂, which should shift nothing, yet its vacuum step lies 0.26 ± 0.05 V from that of the stack with no layer, for an unknown cause. So the zero of these shifts is unsure by about that much, and those from the blank were mostly more negative than the measured ones.", "threshold_shift_of_all_cells_V": {"mean": -0.601, "standard_error": 0.073, "cells": 128, "mean_from_the_stack_with_no_layer": -0.336}, "r2SCAN": {"vacuum_step_hafnia_less_silica_eV": -0.855, "slab_gap_eV": 4.247, "highest_filled_state_shares": {"Si": 0.0, "O": 0.88, "Hf": 0.03, "Y": 0.06, "Eu": 0.03}, "lowest_empty_state_shares": {"Si": 0.0, "O": 0.15, "Hf": 0.79, "Y": 0.02, "Eu": 0.03}, "threshold_shift_V": -1.12, "largest_force_left_eV_per_angstrom": 1.053, "dopants": {"Eu": {"effective_coordination_number": 6.13, "oxygen_bond_angstrom": 2.341, "share_of_its_oxygens_on_Si": 0.23, "share_of_its_oxygens_on_Hf": 0.69}, "Y": {"effective_coordination_number": 5.35, "oxygen_bond_angstrom": 2.249, "share_of_its_oxygens_on_Si": 0.54, "share_of_its_oxygens_on_Hf": 0.42}}, "Si_O_Si_bridges": 43, "oxygens_on_one_Si": 10, "O_O_bonds": 0}, "structure_from_the_learned_potentials": {"cell_angstrom": [10.5, 10.5, 29.0], "elements": "Si Si O O O Si O Si Si O O Si O O Si O O O O O O Si O O Si Si Si Si O O O Si O O O O Si O Si O O O O O Si O O O Si O O Si O Si O O Si O O O Si O Si O O O O O Si O Si O O O O Hf O Hf O Hf O O Hf O Hf Hf O O Hf O O O Hf O Hf O Hf O O O Hf O Hf O Hf Hf O Hf O O O O O O O O O O O O Hf O O O O Hf Hf O O Hf O O O Hf Hf Hf O Hf O O Hf O O O Y O Eu O O O Y O Y O O Y O Eu O Y Y O O O", "tags": "01101100010001111011011010111101100111011111110010010011101000001100010021211111222212222112121221111122111221211121212122121212122221222111221111111111111111111111", "positions_angstrom": [[5.265, 9.789, 6.165], [7.425, 5.878, 9.202], [6.941, 6.884, 12.732], [4.364, 3.748, 6.57], [8.496, 5.416, 10.321], [1.673, 5.622, 12.161], [2.082, 4.79, 7.22], [4.171, 7.804, 8.178], [0.012, 1.104, 6.892], [10.28, 8.016, 12.301], [4.382, 6.175, 7.897], [0.307, 8.926, 5.9], [2.952, 1.602, 7.375], [8.62, 0.952, 11.977], [0.186, 7.768, 10.807], [7.479, 2.97, 13.061], [6.319, 8.47, 14.951], [5.263, 8.869, 7.542], [9.601, 3.337, 11.205], [1.621, 8.322, 10.386], [6.665, 4.502, 8.69], [3.17, 8.218, 11.153], [1.793, 2.943, 9.099], [0.81, 10.486, 6.003], [7.706, 10.221, 12.642], [8.231, 9.89, 6.137], [4.502, 4.85, 14.94], [6.378, 7.756, 11.488], [4.408, 4.019, 13.437], [1.236, 1.14, 12.384], [0.596, 0.721, 8.39], [6.786, 7.027, 14.346], [8.712, 9.82, 13.902], [3.448, 6.298, 5.529], [4.139, 8.991, 5.239], [7.307, 9.117, 11.517], [2.583, 0.759, 11.65], [7.192, 2.552, 10.397], [2.056, 1.378, 8.708], [3.741, 1.924, 12.033], [9.535, 8.051, 9.711], [3.082, 9.706, 12.03], [6.526, 6.972, 10.045], [5.638, 5.978, 14.788], [9.895, 4.647, 10.259], [2.486, 4.305, 11.664], [1.498, 8.148, 5.109], [10.365, 4.466, 8.696], [8.177, 2.55, 11.695], [6.758, 9.815, 5.478], [2.825, 8.132, 7.32], [6.005, 3.324, 9.622], [8.307, 6.558, 7.989], [2.994, 7.885, 5.712], [3.966, 8.093, 9.722], [2.674, 0.678, 10.006], [3.884, 3.55, 11.932], [8.932, 0.849, 6.528], [0.881, 5.397, 13.508], [9.318, 9.075, 5.211], [3.603, 5.219, 6.79], [0.397, 2.699, 6.781], [4.455, 2.186, 7.176], [5.073, 0.924, 6.339], [4.949, 3.886, 10.746], [0.481, 5.848, 10.894], [5.297, 2.321, 8.575], [10.45, 8.149, 7.318], [1.056, 3.74, 7.89], [4.844, 8.089, 11.941], [9.045, 8.014, 8.148], [8.076, 9.159, 7.57], [2.193, 5.61, 23.831], [3.685, 1.518, 17.759], [9.188, 5.61, 23.828], [7.395, 5.403, 19.604], [0.286, 2.758, 18.731], [4.176, 5.435, 19.779], [9.276, 6.656, 18.88], [7.308, 0.257, 19.747], [9.182, 2.801, 23.887], [2.187, 0.36, 23.837], [0.44, 1.652, 23.465], [0.443, 0.398, 21.882], [8.796, 6.436, 16.828], [9.195, 9.489, 22.368], [9.193, 0.361, 23.839], [0.439, 3.124, 22.079], [3.94, 6.9, 23.464], [6.394, 1.425, 16.351], [5.783, 4.308, 20.259], [5.69, 8.05, 23.891], [9.077, 2.719, 17.581], [5.686, 0.36, 23.824], [10.152, 8.634, 18.641], [7.448, 0.393, 21.881], [2.191, 4.238, 22.36], [9.202, 4.551, 20.223], [2.25, 4.649, 20.225], [0.68, 10.308, 18.131], [5.541, 2.673, 17.708], [5.576, 9.537, 20.254], [9.186, 4.235, 22.362], [7.426, 5.646, 21.881], [0.477, 5.524, 19.587], [3.816, 0.301, 19.603], [4.121, 6.727, 18.275], [5.683, 4.24, 22.364], [2.193, 2.802, 23.888], [9.44, 4.513, 16.635], [2.19, 8.052, 23.889], [1.448, 5.01, 17.818], [2.105, 9.885, 20.3], [5.759, 1.468, 19.371], [7.445, 8.37, 22.079], [7.07, 9.539, 18.142], [5.686, 5.608, 23.842], [9.196, 8.551, 16.835], [3.928, 0.391, 21.876], [2.323, 1.835, 19.828], [5.691, 9.481, 22.36], [5.683, 2.8, 23.888], [1.18, 7.39, 19.011], [3.942, 8.366, 22.071], [8.286, 6.763, 14.9], [3.935, 1.651, 23.457], [2.268, 3.09, 18.161], [3.938, 3.114, 22.063], [7.319, 3.701, 18.173], [7.44, 6.899, 23.465], [0.443, 8.37, 22.069], [0.445, 5.647, 21.876], [7.433, 3.12, 22.069], [0.538, 0.907, 19.81], [0.443, 6.904, 23.459], [2.192, 9.488, 22.362], [3.945, 5.643, 21.88], [5.593, 8.138, 18.631], [5.1, 3.646, 15.833], [9.265, 9.575, 20.183], [7.436, 1.654, 23.46], [9.196, 8.05, 23.891], [5.87, 6.807, 20.089], [8.809, 1.377, 19.125], [10.249, 1.075, 13.977], [6.996, 6.559, 17.791], [2.478, 7.164, 17.0], [1.616, 2.595, 16.268], [4.089, 4.015, 18.331], [0.75, 10.078, 14.94], [5.644, 2.069, 14.297], [3.113, 5.448, 15.466], [0.972, 4.644, 15.579], [3.96, 0.703, 14.728], [3.038, 8.642, 15.54], [4.416, 9.268, 13.987], [6.347, 0.203, 13.367], [7.674, 10.142, 16.061], [9.126, 1.482, 16.018], [10.327, 8.168, 14.44], [2.499, 0.224, 16.258], [3.971, 9.372, 18.176], [0.392, 6.767, 16.072], [2.676, 6.898, 12.095]]}, "structure_after_r2SCAN": {"cell_angstrom": [10.5, 10.5, 29.0], "elements": "Si Si O O O Si O Si Si O O Si O O Si O O O O O O Si O O Si Si Si Si O O O Si O O O O Si O Si O O O O O Si O O O Si O O Si O Si O O Si O O O Si O Si O O O O O Si O Si O O O O Hf O Hf O Hf O O Hf O Hf Hf O O Hf O O O Hf O Hf O Hf O O O Hf O Hf O Hf Hf O Hf O O O O O O O O O O O O Hf O O O O Hf Hf O O Hf O O O Hf Hf Hf O Hf O O Hf O O O Y O Eu O O O Y O Y O O Y O Eu O Y Y O O O", "tags": "01101100010001111011011010111101100111011111110010010011101000001100010021211111222212222112121221111122111221211121212122121212122221222111221111111111111111111111", "positions_angstrom": [[5.265, 9.789, 6.165], [7.466, 5.831, 9.177], [7.145, 6.766, 12.531], [4.364, 3.748, 6.57], [8.541, 5.383, 10.307], [1.799, 5.56, 12.122], [2.082, 4.79, 7.22], [4.171, 7.804, 8.178], [0.012, 1.104, 6.892], [10.407, 7.918, 12.254], [4.382, 6.175, 7.897], [0.307, 8.926, 5.9], [2.952, 1.602, 7.375], [8.719, 0.799, 11.685], [0.27, 7.722, 10.754], [7.615, 2.742, 12.937], [6.623, 8.204, 14.816], [5.263, 8.869, 7.542], [9.68, 3.257, 11.14], [1.705, 8.263, 10.332], [6.665, 4.502, 8.69], [3.258, 8.167, 11.109], [1.791, 2.938, 9.106], [0.81, 10.486, 6.003], [7.828, 10.054, 12.384], [8.231, 9.89, 6.137], [4.896, 4.604, 14.887], [6.474, 7.656, 11.361], [4.61, 3.822, 13.395], [1.447, 1.166, 12.239], [0.596, 0.721, 8.39], [7.123, 6.801, 14.15], [8.828, 9.649, 13.614], [3.448, 6.298, 5.529], [4.139, 8.991, 5.239], [7.421, 8.983, 11.236], [2.785, 0.692, 11.555], [7.277, 2.502, 10.273], [2.056, 1.378, 8.708], [3.959, 1.832, 11.894], [9.601, 8.002, 9.688], [3.224, 9.638, 11.95], [6.501, 6.891, 9.929], [6.026, 5.709, 14.612], [9.939, 4.609, 10.263], [2.592, 4.193, 11.742], [1.498, 8.148, 5.109], [10.365, 4.466, 8.696], [8.28, 2.405, 11.542], [6.758, 9.815, 5.478], [2.825, 8.132, 7.32], [6.058, 3.301, 9.591], [8.307, 6.558, 7.989], [2.994, 7.885, 5.712], [4.047, 8.137, 9.699], [2.775, 0.625, 9.914], [4.025, 3.464, 11.907], [8.932, 0.849, 6.528], [1.096, 5.522, 13.546], [9.318, 9.075, 5.211], [3.603, 5.219, 6.79], [0.397, 2.699, 6.781], [4.455, 2.186, 7.176], [5.073, 0.924, 6.339], [5.049, 3.894, 10.728], [0.576, 5.734, 10.891], [5.297, 2.321, 8.575], [10.45, 8.149, 7.318], [1.056, 3.74, 7.89], [4.961, 7.96, 11.88], [9.045, 8.014, 8.148], [8.076, 9.159, 7.57], [2.763, 4.965, 23.475], [4.069, 0.95, 17.491], [9.758, 4.965, 23.472], [7.919, 4.792, 19.261], [0.71, 1.816, 18.509], [4.696, 4.811, 19.467], [9.675, 6.118, 18.59], [7.803, -0.383, 19.384], [9.752, 2.156, 23.531], [2.757, -0.286, 23.481], [1.01, 1.006, 23.109], [1.013, -0.247, 21.525], [9.193, 5.94, 16.466], [9.765, 8.844, 22.012], [9.763, -0.284, 23.483], [1.009, 2.479, 21.723], [4.51, 6.255, 23.107], [6.586, 0.963, 15.985], [6.31, 3.673, 19.908], [6.26, 7.405, 23.534], [9.64, 2.296, 17.239], [6.256, -0.286, 23.468], [10.534, 8.021, 18.224], [8.018, -0.252, 21.525], [2.761, 3.592, 22.004], [9.734, 3.926, 19.852], [2.751, 4.014, 19.902], [1.312, 9.502, 17.738], [6.017, 2.163, 17.455], [6.126, 8.924, 19.92], [9.756, 3.59, 22.005], [7.996, 5.001, 21.525], [0.937, 5.063, 19.371], [4.404, -0.293, 19.221], [4.604, 6.114, 18.008], [6.253, 3.594, 22.008], [2.763, 2.157, 23.532], [9.855, 4.095, 16.225], [2.76, 7.407, 23.533], [1.712, 4.354, 17.703], [2.743, 9.185, 19.948], [6.234, 0.847, 19.036], [8.015, 7.725, 21.722], [7.612, 8.804, 17.898], [6.256, 4.963, 23.486], [9.593, 8.097, 16.434], [4.498, -0.254, 21.52], [2.876, 1.169, 19.626], [6.261, 8.836, 22.004], [6.253, 2.155, 23.532], [1.581, 6.884, 18.894], [4.512, 7.721, 21.714], [8.624, 6.411, 14.623], [4.505, 1.005, 23.101], [2.685, 2.53, 18.068], [4.508, 2.469, 21.706], [7.83, 3.162, 17.865], [8.01, 6.254, 23.109], [1.013, 7.725, 21.712], [1.015, 5.002, 21.52], [8.003, 2.475, 21.713], [1.225, 0.066, 19.487], [1.013, 6.258, 23.103], [2.762, 8.843, 22.006], [4.515, 4.998, 21.523], [6.135, 7.469, 18.338], [5.558, 3.376, 15.7], [9.859, 9.133, 19.793], [8.006, 1.008, 23.103], [9.766, 7.405, 23.535], [6.4, 6.164, 19.801], [8.863, 0.571, 18.01], [10.33, 0.812, 13.603], [7.439, 5.942, 17.475], [2.958, 7.107, 16.957], [1.972, 2.249, 16.133], [4.512, 3.402, 18.071], [0.895, 9.862, 14.617], [5.831, 1.816, 14.069], [3.54, 5.248, 15.449], [1.48, 4.334, 15.476], [4.102, 0.506, 14.414], [3.12, 8.408, 15.19], [4.715, 9.063, 13.858], [6.442, -0.009, 13.06], [8.135, 9.849, 15.879], [9.486, 1.291, 15.59], [10.856, 7.808, 14.366], [2.596, 0.043, 15.859], [4.553, 8.717, 17.848], [0.808, 6.405, 16.144], [2.803, 6.816, 11.98]]}, "run_times": ["melt and quench of 2 cells with the learned potential PET-MAD, 64 runs (164 atoms): 2,312 to 5,777 s each on 4 vCPUs (AMD EPYC, Intel Xeon).", "r²SCAN relaxation in VASP, 128 runs (164 atoms): 1,114 to 4,416 s each on 16 vCPUs (AMD EPYC, Intel Xeon).", "HSE06 single point in VASP, 4 runs (164 atoms): 1,417 to 2,151 s each on 16 vCPUs (AMD EPYC)."]}